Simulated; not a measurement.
{"formula": "Cs2Rb2CdSb2", "space_group": "R-3m", "property": "Bader charges", "method": {"name": "r²SCAN+rVV10, with Bader's analysis of the density", "program": "our DFT code", "known_error": "In our tests on over 100 crystals, our DFT code's and VASP's mean charges of an element differed by 0.01 e in the median, and by about 0.3 e at most, in perchlorates, where our DFT code's match a calculation with all the electrons."}, "notes": ["A Bader charge is not an oxidation state: in a salt it's usually smaller, and in an alloy it also counts how the atoms share the space.", "Our own script averages the atoms' charges, and gives any maximum of the density on a bond between two like atoms of a non-metal or metalloid to those atoms.", "The values leave out spin–orbit coupling.", "The remaining notes are on the crystal's structure and ground state.", "Without spin–orbit coupling, a narrow gap in r²SCAN+rVV10 of a compound of Sb, Te, Hg or Tl can be too wide as well as too narrow."], "values": {"mean_charges_e": {"Cs": 0.69, "Rb": 0.74, "Cd": -0.19, "Sb": -1.34}, "mean_basin_volumes_Å3": {"Cs": 45.6, "Rb": 36.4, "Cd": 43.8, "Sb": 66.3}}, "structure": {"cell": {"a": 6.315, "c": 31.448}, "sites": [["Cs", "6c", 0, 0, 0.206], ["Rb", "6c", 0, 0, 0.381], ["Cd", "3a", 0, 0, 0], ["Sb", "6c", 0, 0, 0.0842]], "relaxed_in": "r²SCAN+rVV10", "starting_structure": "a calculated one from the Open Quantum Materials Database"}, "ground_state": {"method": "r²SCAN+rVV10", "program": "our DFT code", "energy_above_hull_meV_per_atom": 7, "magnetic_order": "none"}, "notes_on_the_results": {"notes": ["The basins leave out 6% of the cell, where the density is under 0.001 electrons per bohr³."]}, "run_times": {"this_property": ["Our DFT code, r²SCAN+rVV10 single point with Bader charges (7 atoms, 108 k-points): 29 s on 4 vCPUs (Intel Xeon)."]}}